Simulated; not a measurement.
{"formula": "C17H17N3O2S", "space_group": "P2_1", "property": "orbital make-up of the electronic states", "method": {"name": "r²SCAN+rVV10, with Löwdin's projections of the states", "program": "our DFT code", "known_error": "In our tests on 61 crystals, our DFT code and VASP agreed within 0.05 eV on a centre and 1 point on a share nine times in ten, but another choice of orbitals often changes a share by 10 to 60% of itself, and typically moves a centre by 0.1 eV, or by 0.3 for an early metal's d and 0.7 for a metal's p."}, "notes": ["Our DFT code projects the states on free atoms' orbitals, made orthogonal by Löwdin's method, and our own script averages over energy, so counts and shares are approximate.", "A shell's centre is the mean energy of the middle 80% of its filled states, over all its element's atoms, and its marks are the means around their 10% and 90% points. Its count includes its share of the bonds, so a formally empty shell has one too.", "Energies are from the valence-band top, and states are counted down to −12 eV. A shell may have gaps between its marks, so its centre is a mean and needn't be a level. Weight in a distant band can pull a mark far out, and the centre too.", "The shares of the highest filled and the lowest empty state are means over any states that are degenerate with them. Those within 0.3 eV can differ, since a flatter band nearby can outweigh that state.", "The rest of the states lies in shells that aren't named, such as most elements' outer s, or in no orbital, as between the atoms.", "The remaining notes are on the crystal's structure and ground state.", "In a crystal of molecules, the gap in r²SCAN+rVV10 was typically 35 to 45% narrower than by G₀W₀ in our tests."], "caution": "Some of these results are doubtful; see the notes after them.", "structure": {"cell": {"a": 9.785, "b": 7.783, "c": 11.541, "beta": 112.37}, "sites": [["C", "2a", 0.0176, 0, 0.4753], ["C", "2a", 0.0143, 0.3623, 0.2332], ["C", "2a", 0.0237, 0.9757, 0.9706], ["C", "2a", 0.0665, 0.85, 0.3117], ["C", "2a", 0.071, 0.4432, 0.1531], ["C", "2a", 0.0838, 0.3228, 0.7528], ["C", "2a", 0.117, 0.9383, 0.4252], ["C", "2a", 0.1337, 0.815, 0.8087], ["C", "2a", 0.1331, 0.4749, 0.5885], ["C", "2a", 0.1714, 0.9262, 0.0131], ["C", "2a", 0.1819, 0.3872, 0.7023], ["C", "2a", 0.2267, 0.8455, 0.9324], ["C", "2a", 0.2325, 0.486, 0.1973], ["C", "2a", 0.3151, 0.3438, 0.1591], ["C", "2a", 0.4103, 0.1573, 0.7369], ["C", "2a", 0.4697, 0.0326, 0.8195], ["C", "2a", 0.4836, 0.3638, 0.2133], ["H", "2a", 0.0186, 0.5406, 0.9665], ["H", "2a", 0.0573, 0.0682, 0.5639], ["H", "2a", 0.0869, 0.3365, 0.3295], ["H", "2a", 0.1244, 0.2535, 0.8409], ["H", "2a", 0.1442, 0.8025, 0.2729], ["H", "2a", 0.1761, 0.7548, 0.7444], ["H", "2a", 0.2127, 0.5251, 0.5526], ["H", "2a", 0.2343, 0.9583, 0.4751], ["H", "2a", 0.2448, 0.9511, 0.1092], ["H", "2a", 0.2478, 0.6078, 0.1564], ["H", "2a", 0.2789, 0.5019, 0.2993], ["H", "2a", 0.2783, 0.3386, 0.0573], ["H", "2a", 0.2888, 0.2188, 0.189], ["H", "2a", 0.3421, 0.8087, 0.9662], ["H", "2a", 0.3895, 0.1483, 0.6379], ["H", "2a", 0.471, 0.7614, 0.8266], ["H", "2a", 0.4907, 0.0513, 0.918], ["O", "2a", 0.401, 0.351, 0.9177], ["O", "2a", 0.4505, 0.4839, 0.7411], ["N", "2a", 0.4474, 0.1569, 0.4559], ["N", "2a", 0.4509, 0.8456, 0.6486], ["N", "2a", 0.4913, 0.2452, 0.3995], ["S", "2a", 0.3734, 0.3573, 0.7854]], "relaxed_in": "r²SCAN+rVV10", "starting_structure": "a measured one from the Crystallography Open Database"}, "values": {"filled_shells": {"C 2p": {"electrons_per_atom": 2.9, "centre_eV": -4.26, "lower_mark_eV": -8.9, "upper_mark_eV": -0.7}, "H 1s": {"electrons_per_atom": 0.7, "centre_eV": -5.16, "lower_mark_eV": -9.4, "upper_mark_eV": -2.3}, "O 2p": {"electrons_per_atom": 4.8, "centre_eV": -3.16, "lower_mark_eV": -6.7, "upper_mark_eV": -1.4}, "N 2p": {"electrons_per_atom": 3.1, "centre_eV": -4.67, "lower_mark_eV": -8.1, "upper_mark_eV": -0.4}, "S 3p": {"electrons_per_atom": 1.7, "centre_eV": -6.97, "lower_mark_eV": -10.4, "upper_mark_eV": -4.1}}, "shares_within_0.3_eV_of_the_valence_band_top_percent": {"C 2p": 84, "N 2p": 12, "H 1s": 3, "the rest": 1}, "shares_within_0.3_eV_of_the_conduction_band_bottom_percent": {"C 2p": 80, "S 3p": 4, "O 2p": 3, "N 2p": 2, "H 1s": 1, "the rest": 10}, "shares_of_the_highest_filled_state_percent": {"C 2p": 86, "N 2p": 10, "H 1s": 3, "the rest": 1}, "shares_of_the_lowest_empty_state_percent": {"C 2p": 80, "S 3p": 4, "O 2p": 3, "N 2p": 2, "H 1s": 2, "the rest": 10}}, "ground_state": {"method": "r²SCAN+rVV10", "program": "our DFT code", "energy_above_hull_meV_per_atom": 281, "magnetic_order": "none"}, "notes_on_the_results": {"notes": ["What a shell has below the lowest energy that is counted, as in the 2s bands of N, O and F, is left out, so its count can be short. That limit may run through a band here, so the marks and centres of S 3p may depend on it."]}, "run_times": {"this_property": ["Our DFT code, r²SCAN+rVV10 single point with density of states (80 atoms, 36 k-points, 252-point k-mesh for the density of states): 10 min on 16 vCPUs (Intel Xeon)."]}}